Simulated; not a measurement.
{"film": "amorphous In–Zn oxide (In:Zn = 2:1)", "defect": "two H in an oxygen vacancy", "method": "Plane-wave PAW DFT in VASP 6.6.1, with the potentials In_d, Ga_d_GW, Zn, O and H, at 450 eV, in a periodic amorphous cell of about 72 metal atoms, made self-consistent at the one k-point (¼, ¼, ¼). Each run begins with a rough one in PBEsol, which in a charged cell gives a BRMIX warning, as it starts from neutral atoms. Every run is a single point at a structure that r²SCAN relaxed in our DFT code, in a cell that a learned potential had quenched. A defect's structure is a minimum from a search about one site. It needn't be the lowest there, nor its charge the stable one. The cell has one defect for about 100 O, and a uniform background cancels any charge. Its O are matched to the perfect film's by the least movement, which also names any vacant site, and a distance from the defect is from the nearest of that site and its H. r²SCAN and LAK are meta-GGAs, and HSE06 is a screened hybrid. A hyperfine coupling, as ESR or ENDOR sees it, is between the cell's one unpaired electron and a nucleus, with the atoms at rest, scalar relativity and no spin–orbit coupling. It has an isotropic (Fermi contact) part and a dipolar one, and its principal values include both. The core's polarisation is included for O, and left out for the metals. The nuclear g-factors are 5.586 for ¹H, −0.758 for ¹⁷O, 1.231 for ¹¹⁵In, 1.344 for ⁶⁹Ga and 0.350 for ⁶⁷Zn, from PySCF's table. An atom's spin is that within its own sphere, so the atoms' spins add up to less than one, and H's small sphere holds only about 37% of a neutral H atom's. The spread is the share of the atoms over which the spin lies, by the participation ratio of their spins' sizes. The pattern's standard deviation is that in field of all the ESR lines together, resolved splittings included, from the couplings of all the cell's In, Ga and H, taken as those isotopes, over all directions, at a g of 2 and in a much greater field. It isn't one line's width, and where one nucleus gives most of it, ESR may see separate lines. In, Ga and Zn count as bonded to O within 2.65, 2.35 and 2.5 Å, and to H within 2.45, 2.2 and 2.25, and H to O within 1.3.", "film's_making": "The film is modelled by 8 cubic, periodic and stoichiometric cells of 168 atoms, with no surface and no hydrogen of their own. A learned potential cooled each from a melt, at 30 K/ps from 1,900 to 700 K, at no pressure. Most compositions were cooled more slowly, but those like this one then tend to crystallise. r²SCAN relaxed the cells to zero pressure, though a cube keeps a shear stress of about 1 GPa, and aged them: it put a vacancy (neutral, and +2) or a proton at each O, or a hydride beside each metal atom, relaxed, undid that and relaxed again, and kept any form that was over 0.04 eV lower with no O–O or metal–metal bond. A wider search can still find lower ones. A sputtered or ALD film isn't made so, and its structure may differ.", "known_errors": "Such a form is almost never the stable one, and many sites have none. In eight small radicals in r²SCAN, each element's largest principal values were on average within 3% of those of PySCF with all electrons. In another, whose spin lies in a p orbital of O, r²SCAN's isotropic part there was 50% too large, and HSE06's 4%. At a Zn with spin in its d shell, the core's term that is left out can exceed the isotropic coupling. In six defects' cells in r²SCAN, four k-points moved the largest isotropic coupling by at most 3%, though in three the gap closed, so a larger cell, which wasn't tried, might not hold the electron so. LAK's and HSE06's values are at r²SCAN's structure, and would differ at their own. No second code has repeated a film.", "lab_check": "Against the largest principal values at ten nuclei, of interstitial Zn in ZnSe, H in CaF₂, muonium in MgO and the radicals ZnH, GaO and InO, HSE06's median miss was 5%, with eight within 30%, which passes our bars of 15% and three quarters. r²SCAN's was 5%, and LAK's 6%. But the only Ga and In among them, in GaO and InO, were 46 and 68% too small in HSE06, 30 and 44% in r²SCAN, and 10 and 12% in LAK. We found no measured coupling of a vacancy, or in a film.", "series": "Hyperfine couplings: pairs of H in oxygen vacancies in amorphous In–Zn oxide (In:Zn = 2:1)", "cell": {"name": "cell 7, site 147", "atoms_with_no_defect": "In48 Zn24 O96", "side_Å": 13.01, "film's_density_g/cm³": 6.48}, "charge": "+1", "hydrogen_is": "two H on metals", "metals_about_the_vacant_site_in_the_perfect_film": "In3Zn", "about_this_form": ["This form is a minimum in r²SCAN, but not in HSE06. Relaxing it in HSE06 in our DFT code led to another structure, with a move of 1.9 Å and a formation energy about 3.0 eV lower, whose highest electron lies in the conduction band. All values here, HSE06's included, are at r²SCAN's structure."], "electrons": "one fewer than O²⁻, OH⁻, H⁻ and H₂ need, as with a neutral H atom or a hole on O", "energy_over_the_mean_of_the_two_neighbouring_charges'_forms_in_HSE06_in_dft,_which_is_positive_if_this_form_is_never_the_stable_one_eV": 2.31, "spin's_spread": {"r²SCAN": 0.045, "LAK": 0.046, "HSE06": 0.036}, "atom_with_the_most_spin_in_its_sphere": {"r²SCAN": "H 168", "LAK": "H 168", "HSE06": "H 168"}, "nuclei,_which_are_any_H_and_the_atoms_with_the_most_spin_or_contact_density": [{"nucleus": "¹H of atom 168", "neighbours_(and_how_many_O_each_metal_has)": "Zn at 1.80 Å (4 O), In at 2.29 Å (5 O), In at 2.41 Å (4 O); nearest O at 2.33 and 2.47 Å", "spin_in_s,_p_and_d": {"r²SCAN": "0.206 0.001 0.000", "LAK": "0.200 0.000 0.000", "HSE06": "0.238 0.000 0.000"}, "isotropic_coupling_MHz": {"HSE06": 904}, "principal_values_MHz": {"HSE06": [902, 905, 906]}}, {"nucleus": "¹H of atom 167", "neighbours_(and_how_many_O_each_metal_has)": "In at 1.85 Å (4 O), In at 1.88 Å (4 O); nearest O at 2.57 and 2.59 Å", "spin_in_s,_p_and_d": {"r²SCAN": "0.014 0.000 0.000", "LAK": "0.012 0.000 0.000", "HSE06": "0.014 0.000 0.000"}, "isotropic_coupling_MHz": {"HSE06": 51.9}, "principal_values_MHz": {"HSE06": [48.8, 49.9, 57.1]}}, {"nucleus": "¹⁷O of atom 89", "neighbours_(and_how_many_O_each_metal_has)": "Zn at 1.86 Å (4 O), In at 2.04 Å (5 O), In at 2.13 Å (6 O)", "from_the_defect_Å": 2.33, "in_the_perfect_film": "Zn at 1.86 Å (5 O), In at 2.04 Å (5 O), In at 2.09 Å (5 O)", "moved_from_there_Å": 0.11, "spin_in_s,_p_and_d": {"r²SCAN": "0.004 0.113 0.000", "LAK": "0.005 0.124 0.000", "HSE06": "0.005 0.113 0.000"}, "isotropic_coupling_MHz": {"HSE06": -34.1}, "principal_values_MHz": {"HSE06": [-12.5, -13.2, -76.7]}}, {"nucleus": "¹⁷O of atom 107", "neighbours_(and_how_many_O_each_metal_has)": "Zn at 1.99 Å (4 O), Zn at 2.00 Å (4 O), In at 2.06 Å (5 O), In at 2.12 Å (5 O)", "from_the_defect_Å": 2.47, "in_the_perfect_film": "Zn at 2.00 Å (5 O), Zn at 2.01 Å (4 O), In at 2.08 Å (5 O), In at 2.09 Å (5 O)", "moved_from_there_Å": 0.13, "spin_in_s,_p_and_d": {"r²SCAN": "0.003 0.098 0.000", "LAK": "0.004 0.102 0.000", "HSE06": "0.004 0.098 0.000"}, "isotropic_coupling_MHz": {"HSE06": -25.3}, "principal_values_MHz": {"HSE06": [-5.8, -6.2, -63.9]}}, {"nucleus": "⁶⁷Zn of atom 63", "neighbours": "O at 1.86, 1.99, 2.00 and 2.03 Å; H at 1.80 Å; nearest metal Zn at 3.00 Å", "from_the_defect_Å": 1.8, "in_the_perfect_film": "O at 1.86, 2.00, 2.03, 2.16 and 2.39 Å; nearest metal Zn at 3.00 Å", "moved_from_there_Å": 0.19, "spin_in_s,_p_and_d": {"r²SCAN": "-0.014 -0.007 0.095", "LAK": "-0.015 -0.010 0.105", "HSE06": "-0.015 -0.005 0.080"}, "isotropic_coupling_MHz": {"HSE06": -65.2}, "principal_values_MHz": {"HSE06": [-53.1, -59.3, -83.2]}}, {"nucleus": "¹¹⁵In of atom 1", "neighbours": "O at 2.04, 2.10, 2.12, 2.21 and 2.24 Å; nearest metal In at 3.21 Å", "from_the_defect_Å": 3.35, "in_the_perfect_film": "O at 2.04, 2.14, 2.16, 2.19 and 2.22 Å; nearest metal In at 3.15 Å", "moved_from_there_Å": 0.14, "spin_in_s,_p_and_d": {"r²SCAN": "0.000 0.003 0.002", "LAK": "-0.001 0.003 0.002", "HSE06": "0.000 0.003 0.002"}, "isotropic_coupling_MHz": {"HSE06": -16.1}, "principal_values_MHz": {"HSE06": [-6.5, -20.6, -21.0]}}, {"nucleus": "¹¹⁵In of atom 9", "neighbours": "O at 2.06, 2.07, 2.10, 2.10 and 2.33 Å; H at 2.29 Å; nearest metal Zn at 3.19 Å", "from_the_defect_Å": 2.17, "in_the_perfect_film": "O at 2.08, 2.08, 2.09, 2.11 and 2.15 Å; nearest metal Zn at 3.16 Å", "moved_from_there_Å": 0.24, "spin_in_s,_p_and_d": {"r²SCAN": "-0.003 -0.002 0.007", "LAK": "-0.003 -0.003 0.006", "HSE06": "-0.004 -0.002 0.008"}, "principal_values_MHz": {"HSE06": [-94, -112, -113]}}, {"nucleus": "¹¹⁵In of atom 45", "neighbours": "O at 2.06, 2.10, 2.11, 2.12 and 2.17 Å; nearest metal Zn at 3.05 Å", "from_the_defect_Å": 4.15, "in_the_perfect_film": "O at 2.06, 2.09, 2.13, 2.13 and 2.14 Å; nearest metal Zn at 3.06 Å", "moved_from_there_Å": 0.1, "spin_in_s,_p_and_d": {"r²SCAN": "-0.002 -0.001 0.002", "LAK": "-0.002 -0.002 0.002", "HSE06": "-0.002 -0.001 0.002"}, "isotropic_coupling_MHz": {"HSE06": -53.1}, "principal_values_MHz": {"HSE06": [-50.5, -54.1, -54.6]}}, {"nucleus": "¹¹⁵In of atom 11", "neighbours": "O at 2.05, 2.13, 2.14 and 2.17 Å; H at 1.85 and 2.41 Å; nearest metal Zn at 3.17 Å", "from_the_defect_Å": 1.85, "in_the_perfect_film": "O at 2.06, 2.09, 2.12, 2.14 and 2.15 Å; nearest metal Zn at 3.06 Å", "moved_from_there_Å": 0.22, "spin_in_s,_p_and_d": {"r²SCAN": "-0.004 -0.003 0.007", "LAK": "-0.004 -0.004 0.006", "HSE06": "-0.004 -0.003 0.007"}, "isotropic_coupling_MHz": {"HSE06": -114}, "principal_values_MHz": {"HSE06": [-109, -115, -118]}}], "ESR_pattern's_standard_deviation_mT": {"whole": {"r²SCAN": 21.5, "LAK": 20.7, "HSE06": 24.1}, "without_the_nucleus_that_adds_most": {"r²SCAN": 16.2, "LAK": 15.5, "HSE06": 17.9}}, "run_times": ["r²SCAN single point with spin, and hyperfine couplings, in VASP (169 atoms): 2,764 s on 16 vCPUs (AMD EPYC).", "LAK single point with spin, and hyperfine couplings, in VASP (169 atoms): 3,285 s on 16 vCPUs (AMD EPYC).", "HSE06 single point with spin, and hyperfine couplings, in VASP (169 atoms): 3,608 s on 32 vCPUs (AMD EPYC)."]}